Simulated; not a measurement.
{"molecule": "Hdmae", "what": "The cross section and rate for the ionisation of 2-dimethylaminoethanol by electrons, with its polarisability, in the gas", "formula": "C4H11NO", "smiles": "CN(C)CCO", "about": "Each species is calculated as one molecule in vacuum, in its lowest form found. Molecules are chosen to fill series, and some have never been made.", "method": {"structure": "The lowest form found of the neutral, a singlet, from starts that the learned potential OrbMol-v2 proposed. It was relaxed in ωB97X-D3(BJ), in PySCF.", "cross_section": "The binary-encounter-Bethe (BEB) model of Kim and Rudd (Phys. Rev. A 50, 3954), a formula with no fitted constant, on the binding and kinetic energies of Hartree–Fock orbitals from PySCF 2.15.1. Those are in def2-TZVP. The level with the largest share (100%) of the orbital that ωB97X-D3(BJ)'s ion lacks is moved to ωB97M-V's vertical ionisation energy, as is any that lies above that, and the others keep Hartree–Fock's energies, which are often too deep. The rates depend strongly on those levels, so they're rougher than the peak. It's the total over all the ions that a collision gives, but leaves out excitation followed by autoionisation. Orbitals of like energies are listed together.", "on_G₀W₀'s_levels": "The same sum, on ωB97X-D3(BJ)'s orbitals in that basis, with their binding energies from PySCF's G₀W₀ (density-fitted, by analytic continuation), and with no level moved. Each estimates a band of the photoelectron spectrum, without spin–orbit coupling, though beyond about 20 eV a real band often breaks up into satellites. Levels that DFT puts deeper than 40 eV only keep DFT's energies, and are marked so. A level's make-up is Löwdin's, in the free atoms' orbitals.", "dipole_and_polarisability": "ωB97M-V without its VV10 term, in PySCF, with all electrons in x2c-TZVPPall and diffuse functions. The polarisability is the electronic part alone, from the dipole in small static fields."}, "checks_against_measurements": ["On 13 measured peak cross sections of main-group molecules (etchants, CO2 and halides of Si, Ga, Ge and Sn), BEB on Hartree–Fock's levels is off by a mean of 1.54 Å² (20.6%), and it misses the limits that were set beforehand (20% in values, 50% in their differences, and 85% of those with the right sign). Its mean signed error is -9.8%, and its largest is 3.71 Å². Its differences between related molecules are 38% off, and 10 of the 11 that are clearly not zero have the right sign. On those 13, BEB on G₀W₀'s levels is off by 22.7%, and misses the limits too. On 7 more (alcohols, oxides of nitrogen and C2H2), which are too few to judge, the two are off by 12.5% and 20.6%, or 16.1% and 19.5% with a rough value for SiMe4.", "The rates, and the cross sections away from the peak, aren't checked.", "On 240 measured photoelectron bands up to 20 eV, of 50 small closed-shell molecules with no metal (matched in order), G₀W₀ is off by a mean of 0.24 eV (1.6%) and at most 1.0 eV, which passes the limit of 3% that was set beforehand. On 58 measured first bands of closed shells, many with heavy atoms, G₀W₀ is off by a mean of 0.15 eV (1.3%) and at most 0.5 eV, which passes the limit of 3% that was set beforehand. Radicals' aren't checked.", "On 16 measured polarisabilities (of hydrides, halides, three metallocenes and OsO4), ωB97M-V is off by a mean of 0.31 Å³ (3.6%), which passes the limit of 6% that was set beforehand, as do its trends. Its mean signed error is -2.2%, and its largest is 0.93 Å³. Its differences between related molecules are 11% off, and 23 of the 23 that are clearly not zero have the right sign."], "vertical_ionisation_energy_eV": {"ωB97M-V": 8.82, "PBE0-D3(BJ)": 8.63, "r²SCAN-D4": 8.44, "B2GP-PLYP-D3(BJ)": 8.81, "CCSD(T)": 8.89}, "Hartree–Fock_orbitals_[binding_eV,kinetic_eV,electrons]": [[10.1, 43.9, 2, "moved to the ionisation energy"], [11.8, 51.9, 2], [12.9, 44.8, 2], [13.8, 38.7, 2], [14.1, 41.9, 2], [14.2, 30.9, 2], [15.0, 27.8, 2], [15.8, 37.9, 2], [16.2, 36.7, 2], [16.6, 37.1, 2], [17.6, 34.5, 2], [18.0, 28.5, 2], [18.6, 37.0, 2], [21.6, 39.0, 2], [23.9, 39.6, 2], [26.1, 36.7, 2], [27.2, 40.7, 2], [33.6, 47.3, 2], [36.7, 67.4, 2], [306.3, 436.0, 8], [423.4, 601.9, 2], [558.9, 794.4, 2]], "BEB_cross_section_Å²": {"10 eV": 0.173, "12 eV": 0.485, "15 eV": 1.35, "20 eV": 4.04, "30 eV": 8.67, "50 eV": 12.9, "70 eV": 14.1, "100 eV": 14.0, "200 eV": 11.4, "500 eV": 6.83, "1000 eV": 4.17}, "its_peak": {"eV": 82, "Å²": 14.2}, "BEB_rate_coefficient_for_Maxwellian_electrons_m³_per_s": {"kT = 2 eV": {"value": 2.9e-16, "with_the_methods'_highest_and_lowest_ionisation_energies": [2.8e-16, 3.5e-16]}, "kT = 3 eV": {"value": 2.2e-15, "with_the_methods'_highest_and_lowest_ionisation_energies": [2.2e-15, 2.5e-15]}, "kT = 5 eV": {"value": 1.5e-14, "with_the_methods'_highest_and_lowest_ionisation_energies": [1.5e-14, 1.6e-14]}, "kT = 10 eV": {"value": 8.6e-14, "with_the_methods'_highest_and_lowest_ionisation_energies": [8.6e-14, 8.8e-14]}}, "on_G₀W₀'s_levels": {"G₀W₀_levels_[binding_eV,kinetic_eV,electrons,make-up]": [[9.1, 45.3, 2, "64% N 2p, 21% H 1s"], [10.5, 56.7, 2, "72% O 2p"], [12.0, 50.6, 2, "40% O 2p, 34% C 2p"], [12.9, 37.6, 2, "50% C 2p, 29% H 1s"], [13.2, 42.5, 2, "42% C 2p, 21% H 1s"], [13.5, 31.3, 2, "55% C 2p, 39% H 1s"], [14.3, 28.4, 2, "59% C 2p, 37% H 1s"], [14.9, 35.9, 4, "48% C 2p, 27% H 1s"], [15.5, 38.0, 2, "44% C 2p, 21% H 1s"], [16.5, 35.7, 2, "47% C 2p"], [16.6, 28.6, 2, "53% C 2p, 20% H 1s"], [17.2, 35.0, 2, "45% C 2p, 20% O 2p"], [19.5, 40.2, 2, "32% H 1s, 27% C 2p"], [21.5, 40.8, 2, "33% C 2s, 29% H 1s"], [23.2, 37.7, 2, "47% C 2s, 30% H 1s"], [24.0, 41.9, 2, "48% C 2s, 21% H 1s"], [28.8, 48.7, 2, "41% N 2s, 26% C 2s"], [31.5, 66.6, 2, "59% O 2s"], [280.3, 435.5, 8, "99% C 1s", "DFT's"], [392.3, 601.4, 2, "100% N 1s", "DFT's"], [522.4, 793.8, 2, "100% O 1s", "DFT's"]], "BEB_cross_section_Å²": {"10 eV": 0.122, "12 eV": 0.519, "15 eV": 1.71, "20 eV": 4.97, "30 eV": 10.1, "50 eV": 14.7, "70 eV": 15.8, "100 eV": 15.6, "200 eV": 12.6, "500 eV": 7.45, "1000 eV": 4.54}, "its_peak": {"eV": 78, "Å²": 15.8}, "BEB_rate_coefficient_for_Maxwellian_electrons_m³_per_s": {"kT = 2 eV": 3.2e-16, "kT = 3 eV": 2.6e-15, "kT = 5 eV": 1.8e-14, "kT = 10 eV": 1e-13}, "agreement": "Its first level, at 9.07 eV, is 3% above ωB97M-V's vertical ionisation energy. Its peak is 11% above that on Hartree–Fock's levels, and its rate at kT = 3 eV is 18% above theirs."}, "in_ωB97M-V": {"dipole_moment_D": 2.62, "mean_polarisability_Å³": 10.0}, "atoms_in_ωB97X-D3(BJ)_Å": "C 0.000 0.000 0.000; N 0.234 1.205 0.783; C -0.992 1.660 1.419; C 0.871 2.263 0.001; C 2.350 1.956 -0.216; O 2.983 1.670 1.017; H 0.943 -0.377 -0.422; H -0.710 0.173 -0.837; H -0.415 -0.787 0.647; H -0.782 2.529 2.061; H -1.773 1.950 0.684; H -1.402 0.858 2.053; H 0.361 2.429 -0.973; H 0.794 3.198 0.579; H 2.848 2.831 -0.662; H 2.474 1.115 -0.926; H 2.312 1.201 1.538", "run_times": ["ωB97X-D3(BJ) relaxations of a neutral species, with its vibrations, and its single points in four functionals and with spin–orbit coupling, and its ions at that structure, its Hartree–Fock orbitals and its dipole in small fields, in PySCF (17 atoms): 399 s on 8 vCPUs (AMD EPYC).", "ωB97X-D3(BJ) single points of a neutral and its cation, with the neutral's Hartree–Fock orbitals and G0W0 levels, in PySCF (17 atoms): 58 s on 4 vCPUs (AMD EPYC)."]}